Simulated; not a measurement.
{"formula": "Sc2Ge", "space_group": "Pnma", "property": "orbital make-up of the electronic states", "method": {"name": "r²SCAN, with Löwdin's projections of the states", "program": "our DFT code", "known_error": "In our tests on 61 crystals, our DFT code and VASP agreed within 0.05 eV on a centre and 1 point on a share nine times in ten, but another choice of orbitals often changes a share by 10 to 60% of itself, and typically moves a centre by 0.1 eV, or by 0.3 for an early metal's d and 0.7 for a metal's p."}, "notes": ["Our DFT code projects the states on free atoms' orbitals, made orthogonal by Löwdin's method, and our own script averages over energy, so counts and shares are approximate.", "A shell's centre is the mean energy of the middle 80% of its filled states, over all its element's atoms, and its marks are the means around their 10% and 90% points. Its count includes its share of the bonds, so a formally empty shell has one too.", "Energies are from the Fermi level, and states are counted down to −17 eV. A shell may have gaps between its marks, so its centre is a mean and needn't be a level. Weight in a distant band can pull a mark far out, and the centre too.", "Densities of states are of both spins, and are converged to about 5%, except beside narrow peaks and in dips. Those at the Fermi level are averaged over about 0.1 eV, so beside a steep edge they take in its tail.", "The rest of the states lies in shells that aren't named, such as most elements' outer s, or in no orbital, as between the atoms. Most metals' empty p shells aren't projected on, so their neighbours' counts and shares take in part of that weight.", "The d shell of Sc is wide enough to take in part of the neighbours' states, so its weight in the filled states and at the Fermi level can be too high."], "structure": {"cell": {"a": 6.173, "b": 4.231, "c": 9.273}, "sites": [["Sc", "4c", 0.0621, 0.25, 0.2081], ["Sc", "4c", 0.1677, 0.25, 0.5444], ["Ge", "4c", 0.2157, 0.25, 0.8631]], "relaxed_in": "r²SCAN", "starting_structure": "a calculated one from the Open Quantum Materials Database"}, "values": {"filled_shells": {"Sc 3d": {"electrons_per_atom": 1.9, "centre_eV": -1.69, "lower_mark_eV": -5.1, "upper_mark_eV": -0.4}, "Ge 4s": {"electrons_per_atom": 1.4, "centre_eV": -8.89, "lower_mark_eV": -9.6, "upper_mark_eV": -7.1}, "Ge 4p": {"electrons_per_atom": 3.4, "centre_eV": -2.74, "lower_mark_eV": -4.2, "upper_mark_eV": -1.4}}, "states_at_the_fermi_level_per_eV_per_atom": 0.42, "mean_states_per_eV_per_atom_in_ranges_from_the_fermi_level": {"−1.5 to 0 eV": 0.55, "−0.3 to 0 eV": 0.32, "0 to 0.3 eV": 0.96, "0 to 1.5 eV": 1.03}, "shares_at_the_fermi_level_percent": {"Sc 3d": 87, "Ge 4p": 5, "the rest": 7}, "states_at_the_fermi_level_per_eV_per_atom_of_its_element": {"Sc 3d": 0.55, "Ge 4s": 0.004, "Ge 4p": 0.064}}, "ground_state": {"method": "r²SCAN", "program": "our DFT code", "energy_above_hull_meV_per_atom": 81, "magnetic_order": "none"}, "notes_on_the_results": {"notes": ["Within 1.5 eV of the Fermi level the density of states, per eV and atom and averaged over about 0.1 eV, is highest (1.28) at +1.20 eV. Within 1.5 eV of the Fermi level it is lowest (0.11) at −1.10 eV."]}, "run_times": {"this_property": ["Our DFT code, r²SCAN single point with density of states (12 atoms, 216 k-points, 1,232-point k-mesh for the density of states): 26 s on 16 vCPUs (AMD EPYC)."]}}